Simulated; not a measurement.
{"fragment": "Ru(PhEt)(chd)", "formula": "RuC14H18", "covered_by": "NH*, 12 in the cell, or 7.5 a nm²", "abbreviations": {"PhEt": "ethylbenzene, C8H10", "chd": "1,3-cyclohexadiene, C6H8"}, "face": "Ru(0001)", "about": "Part of a network of reactions for the thermal atomic layer deposition of Ru on itself. The slab was cut from the crystal at rev-vdW-DF2's lattice (a = 2.711, c = 4.276 Å), and is 6.4 Å thick, with its lowest 50% of atoms held. In rev-vdW-DF2's tests of this slab with Cl, CO and an adatom, a finer k-mesh than the energies' moved an energy of adsorption by up to 0.01 eV (0.5%), a wider cell (where the site was the same) by 0.01 eV (0.6%), and more held layers by 0.07 eV (3.3%), where the percentages are of those energies' mean size.", "method": "Plane-wave PAW DFT in our DFT code. rev-vdW-DF2 made the structures and vibrations, from starts that learned potentials proposed, and r²SCAN+rVV10, optB88-vdW and RPBE are single points on those structures. optB88-vdW is close kin to rev-vdW-DF2, so their agreement shows little. RPBE has no dispersion, so it binds large fragments too weakly, to the slab and to each other. A star marks what is adsorbed. Energies are electronic, with no zero-point energy unless they say so. PET-MAD ran with D3 dispersion. The slab is Ru100, with its lowest 50 atoms held, in a cell of 1.59 nm² by 27.5 Å, with a dipole correction. Its k-mesh is 2×2 shifted for structures and 3×3 shifted for energies, which are extrapolated from a Gaussian smearing of 0.2 eV. Each energy had a search for lower electronic states. rev-vdW-DF2's also tested for a magnet, and the other methods have spin only where it found one. In a bond or a structure the slab's atoms are marked (s) and the layer's (l), and z is from the slab's highest atom under the layer alone. Atoms count as bonded within 1.22 times the sum of their covalent radii plus 0.1 Å, and hollows of different stacking aren't told apart. Wavenumbers are with the slab held still, so by the reduced mass the stretch of a bond to one of its atoms is too low, by up to about half where that atom is much the lighter. The layer is held still too, so the stretch of a heavy atom's bond to one of its light atoms can be several times too low. The layer's copies are spectators, and whatever the equation names is added to them. Every structure has that same count, which stay whole on the slab but are arranged anew, and its energy is taken against the layer alone, as its own search arranged it, which needn't be the lowest way. What is added can squeeze the spectators into the rest of a small cell, which can cost more than on a wide face at this coverage. Only a metal atom that is added, bare or in a complex, may bond to spectators, and not if one of its ligands is their like. Any other bond to one counts as another species, and so as another step. Whether such a layer would form, or last at a process's temperature, isn't tested here.", "the_layer_alone_in_rev-vdW-DF2": {"copies_by_their_bonds": {"N to 3 Ru": 12}}, "known_errors": ["Against 9 binding energies of H, O and small molecules on Ru, Rh and Ir, derived from measurements, the mean absolute error was 0.33 eV (29% of the mean size) in rev-vdW-DF2, 0.49 (43%) in r²SCAN+rVV10, 0.33 (29%) in optB88-vdW and 0.29 (25%) in RPBE. In rev-vdW-DF2, all of them were too strong. RPBE's error is mostly that of NH₃ and two alkanes, which it binds too weakly or not at all. In rev-vdW-DF2, 7 differences between them of over 0.2 eV (0.61 on average) were 25% off, and 100% had the right sign. So rev-vdW-DF2 missed our pass mark (0.2 eV and 25%, with differences under 50% off and 85% right in sign). Trends between faces are barely tested. No measured case had a halogen, a precursor or a large ligand, or was on Mo or a compound.", "In all 26 whole reactions that were checked against tabulated enthalpies (of metal halides, carbonyls and RuO₄), all four methods put the way from the gaseous precursor to the film too far uphill, by a mean 1.6 to 1.9 eV a molecule (47% to 57% of the mean size). Their spread doesn't show this error, and how it's shared among the steps is unknown.", "That check is of clean faces. Among spectators only two values were checked, water's binding among O on Ru and CO's barrier to burning among O on Rh (with 0.44 of a layer, against the measured 0.5), and the mean absolute error was 0.18 eV (20% of the mean size) in rev-vdW-DF2, 0.33 (37%) in r²SCAN+rVV10, 0.18 (21%) in optB88-vdW and 0.27 (30%) in RPBE. These are too few for a pass.", "A lower arrangement may exist. A fragment that is no step's reactant has seldom had such a start.", "Of 161 random states and tops on covered faces, a search twice as long from another seed found one lower by over 0.1 eV for 29 (18%), by 1.12 eV at most, and only a higher one for 25. It found one for 1 of the 2 that had none.", "In 14 random cases with no spin in the narrower cells, VASP's r²SCAN+rVV10 gave the saddles' heights over their two ends within 0.008 eV of this program's on average (1.0% of their mean size), and 0.04 eV at worst."], "search": "The learned potential PET-MAD relaxed 56 starts, and then 32 changes to the lowest. The starts brought the free molecule down onto the layer or into a hole in it, or took its poses from the clean face, so a lower form may lie behind a barrier. Another learned potential relaxed the lowest again. DFT relaxed 5 of the proposed structures.", "reaction": "Ru(PhEt)(chd)(g) → Ru(PhEt)(chd)*", "its_energy_eV": {"covered": {"rev-vdW-DF2": -0.98, "r²SCAN+rVV10": -1.21, "optB88-vdW": -1.21, "RPBE": 0.35, "range": "1.56 eV, 166% of their mean size (0.23 eV without RPBE)", "signs": "differ, but only by RPBE's"}, "clean": {"rev-vdW-DF2": -1.94, "r²SCAN+rVV10": -2.39, "optB88-vdW": -1.85, "RPBE": 0.39}}, "rise_from_the_clean_face_eV": {"rev-vdW-DF2": 0.96, "r²SCAN+rVV10": 1.18, "optB88-vdW": 0.63, "RPBE": -0.04, "range": "1.22 eV, 174% of their mean size (0.55 eV without RPBE)", "signs": "differ, but only by RPBE's"}, "in_rev-vdW-DF2": {"bonded": "it lies clear of the slab", "bonded_on_the_clean_face": "C to 1 Ru (×4)", "bonds_to_the_slab_Å": "none, and the nearest contact is 2.83 Å", "own_bonds_Å": {"C2–C6": 1.53, "Ru1–C9": 2.22, "C6–C9": 1.51, "Ru1–C10": 2.23, "C9–C10": 1.42, "Ru1–C12": 2.22, "C10–C12": 1.42, "Ru1–C14": 2.26, "C12–C14": 1.42, "Ru1–C16": 2.24, "C14–C16": 1.42, "Ru1–C18": 2.22, "C9–C18": 1.43, "C16–C18": 1.43, "Ru1–C20": 2.13, "Ru1–C22": 2.14, "C20–C22": 1.43, "Ru1–C24": 2.16, "C22–C24": 1.44, "C24–C26": 1.52, "C26–C29": 1.53, "Ru1–C32": 2.2, "C20–C32": 1.44, "C29–C32": 1.52}, "bader_charge_e": -0.05, "bader_charges_e": {"Ru1": 0.62, "C2": 0.02, "C6": 0.07, "C9": -0.07, "C10": -0.09, "C12": -0.07, "C14": -0.09, "C16": -0.1, "C18": -0.12, "C20": -0.12, "C22": -0.12, "C24": -0.11, "C26": 0.05, "C29": 0.04, "C32": -0.13}, "work_function_eV": {"the_layer_alone": 3.21, "with_it": 3.21}, "wavenumbers_cm-1": "25 33 37 46 52 57 73 90 109 139 164 194 202 241 246 311 333 374 376 386 410 436 453 478 518 556 568 610 631 664 752 768 791 797 823 829 844 850 867 879 885 898 916 947 950 977 983 996 997 1003 1018 1041 1047 1063 1087 1114 1123 1132 1158 1185 1213 1227 1245 1293 1293 1304 1306 1358 1375 1376 1395 1402 1406 1427 1434 1438 1442 1448 1451 1475 1493 2841 2855 2910 2924 2935 2939 2963 2996 3001 3003 3007 3032 3040 3054 3068 3069 3080 3093", "to_the_nearest_spectators_Å": ["H4–H(l) 2.09", "H7–H(l) 2.18", "H31–H(l) 2.27"], "structure_Å": "Ru1 0.00 0.00 5.08; C2 3.15 -3.45 4.63; H3 3.12 -4.55 4.62; H4 3.65 -3.12 3.71; H5 3.78 -3.14 5.48; C6 1.74 -2.86 4.75; H7 1.11 -3.18 3.90; H8 1.25 -3.26 5.66; C9 1.73 -1.35 4.81; C10 1.89 -0.68 6.06; H11 1.97 -1.27 6.97; C12 1.81 0.74 6.13; H13 1.87 1.24 7.10; C14 1.68 1.51 4.94; H15 1.62 2.59 4.98; C16 1.55 0.84 3.69; H17 1.39 1.42 2.78; C18 1.57 -0.58 3.62; H19 1.42 -1.07 2.65; C20 -1.83 0.86 5.75; H21 -1.84 1.79 6.33; C22 -1.66 -0.41 6.36; H23 -1.52 -0.52 7.44; C24 -1.50 -1.51 5.44; H25 -1.15 -2.45 5.87; C26 -2.41 -1.65 4.23; H27 -3.32 -2.24 4.50; H28 -1.88 -2.23 3.45; C29 -2.79 -0.27 3.69; H30 -2.72 -0.25 2.59; H31 -3.85 -0.04 3.94; C32 -1.90 0.80 4.31; H33 -1.87 1.75 3.77; H(l) 3.53 -1.68 2.20; H(l) 2.06 -4.19 2.22; H(l) -4.60 1.35 2.31"}, "notes": ["Ru(PhEt)(chd)* is bound differently on the clean face (C to 1 Ru (×4)), so the two faces' values are of unlike states."], "run_times": ["a search for a fragment's layers with the learned potential PET-MAD (162 atoms): 2,599 s on 16 vCPUs (AMD EPYC).", "anneals by molecular dynamics, and relaxations with a learned potential, and not DFT (124 atoms): 93 s on one shared H100.", "relaxations with a learned potential, and not DFT, 2 runs (124 to 157 atoms): 1 to 2 s each on one shared H100.", "rev-vdW-DF2 relaxation of a slab in our DFT code, 9 runs (124 to 157 atoms): 105 to 1,873 s each on 16 vCPUs (AMD EPYC, Intel Xeon).", "rev-vdW-DF2 single point on a slab in our DFT code, with a search for lower electronic states, 3 runs (124 atoms): 66 to 900 s each on 16 vCPUs (AMD EPYC).", "a search for a fragment's poses with the learned potential PET-MAD (133 atoms): 677 s on 16 vCPUs (AMD EPYC).", "a search for a fragment's poses among spectators with the learned potential PET-MAD (157 atoms): 668 s on 16 vCPUs (AMD EPYC).", "r²SCAN+rVV10 single point on a slab in our DFT code, with a search for lower electronic states, 2 runs (124 to 157 atoms): 358 to 457 s each on 16 vCPUs (AMD EPYC).", "optB88-vdW single point on a slab in our DFT code, with a search for lower electronic states, 2 runs (124 to 157 atoms): 111 to 154 s each on 16 vCPUs (AMD EPYC).", "RPBE single point on a slab in our DFT code, with a search for lower electronic states, 2 runs (124 to 157 atoms): 78 to 120 s each on 16 vCPUs (AMD EPYC).", "a run of our DFT code that needed more memory (157 atoms): 627 s on 16 vCPUs (AMD EPYC).", "rev-vdW-DF2 single point on a slab in our DFT code, with a search for lower electronic states (157 atoms): 1,596 s on 32 vCPUs (Intel Xeon).", "rev-vdW-DF2 force constants of an adsorbate by finite differences in our DFT code, 6 runs (157 atoms): 1,116 to 2,128 s each on 16 vCPUs (AMD EPYC, Intel Xeon)."]}